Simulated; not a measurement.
{"formula": "Al", "space_group": "Fm-3m", "property": "relaxed structure and ground state", "method": {"name": "MS2", "program": "VASP 6.6.1", "in_general": "The crystal is relaxed with density functional theory in VASP, a plane-wave PAW code, using MS2, a meta-GGA functional, with spin. DFT starts from a learned potential's guess (PET-MAD or PET-OMat) where that lies near the starting structure, and from the starting structure too where the guess goes far. A few collinear magnetic orders are tried wherever a moment survives, and the relaxation keeps the starting symmetry unless such an order lowers it. All this is at 0 K, for perfectly ordered crystals, without zero-point energy, spin–orbit coupling, a Hubbard U or long-range dispersion forces. VASP gives the energies, forces and stresses, and our own optimiser moves the atoms and the cell, with the stress corrected for the finite cutoff. In our tests, runs on one structure settled in states up to 0.17 eV per atom apart, and volumes were up to 8% too small."}, "structure": {"cell": {"a": 4.014}, "sites": [["Al", "4a", 0, 0, 0]], "relaxed_in": "MS2", "starting_structure": "a measured one from the Crystallography Open Database", "before_relaxation": {"space_group": "Fm-3m", "cell": {"a": 4.05}, "sites": [["Al", "4a", 0, 0, 0]]}}, "values": {"volume_Å3_per_atom": 16.16, "density_g_per_cm3": 2.77, "formation_energy_eV_per_atom": 0.0, "band_gap_eV": 0.0, "magnetic_order": "none"}, "measured": ["Measured at 298 K: a = 4.050 Å (Straumanis, Journal of Applied Physics, 1949; COD 9012002). The relaxed volume is 2.6% smaller."], "notes_on_the_results": {"notes": ["Relaxed Al: space group Fm-3m, 1 atom in the primitive cell, 16.16 Å³ per atom, 2.77 g/cm³", "Neighbours: Al has 12 Al at 2.84 Å [cuboctahedron].", "Formation energy: 0.000 eV per atom, from fcc Al (space group Fm-3m).", "Magnetism: no moments survive from a start with parallel spins.", "Band gap (MS2): none, so it is a metal. The density of states at the Fermi level, averaged over about 0.1 eV, is 0.40 per eV per atom."]}, "run_times": {"this_calculation": ["VASP, MS2 single point (1 atom, 7×7×7 k-mesh, spin-polarised, light settings): 8 s on 4 vCPUs (AMD EPYC).", "The learned potential PET-OMat, finite-difference Hessian to precondition DFT's relaxation, 2 runs (1 atom): 8 to 10 s each on 4 vCPUs.", "VASP, MS2 relaxation, 2 runs (1 atom, 3 steps): 17 s (14×14×14 k-mesh) and 32 s (19×19×19 k-mesh) on 4 vCPUs (AMD EPYC).", "VASP, MS2 single point with band energies (1 atom, 14×14×14 k-mesh, bands at 232 k-points): 22 s on 4 vCPUs (AMD EPYC).", "Together these used 6.5 vCPU-minutes."]}}